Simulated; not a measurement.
{"formula": "AgGaS2", "space_group": "I-42d", "property": "Seebeck coefficient against doping and temperature", "of": {"carriers": "holes"}, "method": {"name": "Boltzmann equation at a constant relaxation time, on HSE06's bands with spin–orbit coupling, as our own script fitted them to its levels and r²SCAN's", "program": "The DFT code and BoltzTraP2 26.3.1", "known_error": "In our only tests with gaps over 1 eV in r²SCAN, on three oxides and TiCoSb, whose gaps reach 2.2 eV, it fell short of all 14 measured coefficients, typically by a third."}, "notes": ["BoltzTraP2 interpolated the bands from 440 k-points that symmetry leaves distinct, and misses further points near the edges by about 1 meV.", "Each mass is that of one parabolic band with as many holes and the same conductivity or Seebeck coefficient.", "The values without an axis are for grains of all orientations side by side.", "While one sign of carrier conducts, the coefficient depends on how the relaxation time changes with energy, and not on its length. The second set of values has scattering in proportion to the density of states, which in doped crystals missed measurements by more, nearly always falling short, and sometimes had the wrong sign.", "Doping only moves the Fermi level in the static crystal's bands, which is crude at 10²¹ per cm³. Phonon drag and polarons are left out, and whether the crystal can be so doped or so heated isn't calculated.", "The remaining notes are on the crystal's structure and ground state.", "r²SCAN puts Cu's and Ag's filled d levels too high, so such a compound's gap is typically 0.6 to 1.1 eV too narrow, and can close."], "caution": "Some of these results are doubtful; see the notes after them.", "values": {"net_doping_per_cm3": [1e+18, 1e+19, 1e+20, 1e+21], "seebeck_coefficient_microvolt_per_K": {"300 K": [532, 341, 188, 88], "600 K": [694, 497, 308, 147], "900 K": [761, 563, 367, 184]}, "seebeck_coefficient_with_scattering_by_density_of_states_microvolt_per_K": {"300 K": [414, 222, 70, 22], "600 K": [557, 360, 176, 60], "900 K": [645, 448, 256, 103]}, "seebeck_coefficient_by_axis_microvolt_per_K": {"a": {"300 K": [567, 374, 208, 91], "600 K": [711, 513, 321, 153], "900 K": [771, 573, 376, 190]}, "c": {"300 K": [494, 302, 156, 82], "600 K": [663, 466, 281, 134], "900 K": [740, 542, 347, 169]}}, "conductivity_over_relaxation_time_1e18_per_ohm_m_s": {"300 K": [0.03, 0.3, 2.6, 20], "600 K": [0.022, 0.22, 2.1, 18], "900 K": [0.017, 0.17, 1.7, 15]}, "conductivity_over_relaxation_time_by_axis_1e18_per_ohm_m_s": {"a": {"300 K": [0.024, 0.24, 2.4, 21], "600 K": [0.021, 0.21, 2.1, 19], "900 K": [0.018, 0.18, 1.8, 16]}, "c": {"300 K": [0.043, 0.41, 3.1, 18], "600 K": [0.023, 0.23, 2.1, 16], "900 K": [0.016, 0.16, 1.6, 13]}}, "fermi_level_below_the_valence_band_top_eV": {"300 K": [-0.09, -0.02, 0.05, 0.17], "600 K": [-0.26, -0.14, -0.02, 0.14], "900 K": [-0.47, -0.29, -0.11, 0.09]}, "conductivity_mass_in_electron_masses": {"300 K": [0.93, 0.95, 1.1, 1.4], "600 K": [1.3, 1.3, 1.3, 1.6], "900 K": [1.6, 1.6, 1.7, 1.9]}, "seebeck_mass_in_electron_masses": {"300 K": [1.4, 1.4, 1.9, 3.1], "600 K": [2.4, 2.4, 2.5, 3.0], "900 K": [2.7, 2.7, 2.7, 2.8]}, "highest_power_factor_over_relaxation_time_1e10_W_per_m_K2_s": {"300 K": 16, "600 K": 38, "900 K": 51}, "doping_at_that_power_factor_per_cm3": {"300 K": 9e+20, "600 K": 1e+21, "900 K": 1e+21}, "seebeck_coefficient_at_that_power_factor_microvolt_per_K": {"300 K": 94, "600 K": 147, "900 K": 184}, "with_a_coefficient_of_at_least_100_microvolt_per_K": {"highest_power_factor_over_relaxation_time_1e10_W_per_m_K2_s": {"300 K": 16}, "doping_at_that_power_factor_per_cm3": {"300 K": 7e+20}, "seebeck_coefficient_at_that_power_factor_microvolt_per_K": {"300 K": 100}}, "gap_of_these_bands_eV": 2.24}, "structure": {"cell": {"a": 5.756, "c": 10.392}, "sites": [["Ag", "4a", 0, 0, 0], ["Ga", "4b", 0, 0, 0.5], ["S", "8d", 0.2893, 0.25, 0.125]], "relaxed_in": "r²SCAN", "starting_structure": "a calculated one from the Materials Project"}, "ground_state": {"method": "r²SCAN", "program": "dft", "energy_above_hull_meV_per_atom": 0, "magnetic_order": "none"}, "notes_on_the_results": {"notes": ["The bands are r²SCAN's, corrected by a fit to HSE06's own levels at 48 k-points. Near the edges the fit misses a point that is left out of it by about 2 meV, on average.", "The bands have a gap of 2.24 eV, against a gap of 1.56 eV in r²SCAN with spin–orbit coupling.", "Within 0.3 eV of their top, the valence bands have maxima at Γ (one valley) and at Γ (one valley, shared by 2 bands, 0.27 eV lower).", "The highest power factor is sought among the dopings of 10¹⁷ to 10²¹ per cm³ that give the coefficient the carriers' own sign, and leave the Fermi level within 0.5 eV of the gap. At 600 and 900 K it is still rising at one of those limits. At 300 K its coefficient is under 100 μV/K in size, so the carriers' own conduction of heat would leave a poor thermoelectric.", "The remaining notes are on the crystal's structure and ground state.", "The crystal's relaxation began in space group Cc with 8 atoms in the primitive cell, and ended within 0.03 Å of the higher symmetry of space group I-42d."]}, "run_times": {"this_property": ["r²SCAN+SOC single point with band energies, 7 runs (8 atoms, 60 k-points): from 17 s (bands at 5 k-points) to 68 s (bands at 99 k-points) on 16 vCPUs (AMD EPYC), summing to 5.7 min.", "Gaussian-process model of a hybrid's correction to the bands, 3 runs: 2 to 3 s each on 4 vCPUs (AMD EPYC), summing to 7 s.", "HSE06+SOC single point with band energies, 2 runs (8 atoms, 3×3×3 k-mesh, light settings): 6.5 min (bands at 17 k-points) and 8.5 min (bands at 21 k-points) on 16 vCPUs (AMD EPYC).", "BoltzTraP2, band interpolation and Boltzmann transport (8 atoms, 10 bands, 440 irreducible k-points): 22 s on 4 vCPUs (AMD EPYC).", "BoltzTraP2, band interpolation and search for valleys (8 atoms, 10 bands, 440 irreducible k-points): 20 s on 4 vCPUs (AMD EPYC).", "Together these used 5.6 vCPU-hours."]}}